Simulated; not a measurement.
{"material": "amorphous SiO₂/largely crystalline HfO₂ with an oxide layer of 50% La and 50% Sm", "family": "dipole layers between amorphous silica and largely crystalline hafnia", "design": {"dopant": "La", "codopant": "Sm", "share": 50}, "added_cations_1e14_per_cm2": {"La": 3.63, "Sm": 3.63}, "method": "Learned potentials made this structure. NEP89 quenched the two films, and PET-MAD relaxed them, and then, with every mass set to 25 u, melted the middle of the stack at 5000 K, held it at 3200 K for 4.5 ps, cooled it to 1400 K in 9 ps and then to 100 K, and relaxed it. r²SCAN in our DFT code at 500 eV (PAW, Γ point, dipole correction) then relaxed it for up to 12 steps, towards 0.12 eV/Å. Atoms tagged 0 stayed where the potentials put them, and those tagged 2 moved as one body. The undoped stacks' and crystalline oxides' values were calculated beforehand in our DFT code, with the same PAW files. A threshold shift is the vacuum step of a blank, which is the same stack with a layer of HfO₂, less this stack's. The learned potential is poor for open 4f shells, so it melted Y in place of Sm, and only the DFT relaxation tells the two apart. There Sm is trivalent, with its 4f electrons held in the core, so their levels are left out of the gap.", "check_against_measurements": "This method missed its check: for six elements, differences between mean shifts were 0.32 V off, where 0.25 was allowed and predicting no change gives 0.44. That supports a large change's direction, and not its size. The other quantities are unchecked. No measured shift was compared for Sm.", "limits": "There is no silicon channel, gate metal or fixed charge, and the layer was put at the interface by hand. The potentials have no explicit long-range electrostatics. PET-MAD's energies favour large dipoles more than r²SCAN's do, so it probably exaggerates differences between layers. The slab's free faces can set its gap. The melt's height is fixed by an assumed volume for each oxide, which the added thickness mostly repeats.", "note": "This is one small glass. Its step scatters from glass to glass by 0.6 to 1.2 V, depending on the layer, so only the mean of many is a prediction. A state's shares are as our DFT code divides it among the atoms, and another division would give other shares.", "caution": "Some of these results are doubtful; see the notes after them.", "zero_of_the_shifts": "The blank only adds HfO₂ to HfO₂, which should shift nothing, yet its vacuum step lies 0.26 ± 0.05 V from that of the stack with no layer, for an unknown cause. So the zero of these shifts is unsure by about that much, and those from the blank were mostly more negative than the measured ones.", "threshold_shift_of_all_cells_V": {"mean": -0.546, "standard_error": 0.072, "cells": 128, "mean_from_the_stack_with_no_layer": -0.282}, "r2SCAN": {"vacuum_step_hafnia_less_silica_eV": 0.031, "slab_gap_eV": 3.598, "highest_filled_state_shares": {"O": 0.95, "Si": 0.0, "Hf": 0.04, "La": 0.0, "Sm": 0.0}, "lowest_empty_state_shares": {"O": 0.04, "Si": 0.0, "Hf": 0.0, "La": 0.95, "Sm": 0.01}, "threshold_shift_V": -1.653, "largest_force_left_eV_per_angstrom": 0.234, "dopants": {"La": {"effective_coordination_number": 5.63, "oxygen_bond_angstrom": 2.443, "share_of_its_oxygens_on_Si": 0.43, "share_of_its_oxygens_on_Hf": 0.57}, "Sm": {"effective_coordination_number": 5.16, "oxygen_bond_angstrom": 2.31, "share_of_its_oxygens_on_Si": 0.81, "share_of_its_oxygens_on_Hf": 0.29}}, "Si_O_Si_bridges": 39, "oxygens_on_one_Si": 18, "O_O_bonds": 0}, "structure_from_the_learned_potentials": {"cell_angstrom": [10.5, 10.5, 29.0], "elements": "O Si O Si O O O Si Si Si Si O O O O O O O Si O O O O O O O O Si Si O O O Si Si Si Si O O O O O Si O Si Si O O Si O O O Si Si Si O O Si O O O O O O O O O O Si Si O O Si O O O O Hf O Hf O Hf O O O O O O O Hf O O O O Hf O Hf Hf Hf Hf Hf O O O O O O O O Hf Hf O O O O O O O O Hf Hf O O Hf O Hf O O Hf O Hf O Hf O O Hf O Hf O Hf Hf O Hf O O O La Sm O O O Sm O O La O O O La O Sm O La Sm O", "tags": "11100011011101111000110011011101001011001111000111100000000100000100000112211211111112122112122122112222121111211122211212222222211211212212112211111111111111111111", "positions_angstrom": [[5.127, 3.37, 12.061], [3.166, 9.67, 15.263], [6.163, 2.476, 9.749], [8.991, 2.382, 6.342], [5.299, 9.043, 7.241], [9.316, 6.219, 5.256], [3.237, 8.085, 14.765], [8.736, 1.849, 14.507], [4.609, 7.704, 7.824], [1.748, 4.261, 11.426], [5.15, 2.096, 10.995], [1.761, 0.022, 10.314], [9.418, 9.768, 7.603], [10.136, 10.393, 11.852], [6.944, 5.635, 9.679], [1.844, 10.352, 14.661], [4.321, 5.137, 9.53], [3.86, 3.095, 8.129], [1.38, 1.75, 6.701], [6.755, 5.609, 5.248], [0.607, 5.394, 11.879], [4.965, 7.583, 9.44], [10.026, 8.776, 5.255], [5.055, 3.831, 5.989], [10.401, 7.254, 14.346], [8.418, 1.174, 10.112], [8.08, 2.36, 7.696], [5.458, 6.134, 10.079], [9.507, 5.44, 11.419], [8.258, 8.724, 13.74], [10.437, 7.407, 7.453], [8.774, 4.066, 11.616], [5.292, 5.45, 5.922], [2.692, 6.386, 6.273], [2.722, 0.966, 9.441], [8.342, 5.941, 8.882], [5.325, 6.042, 11.705], [9.618, 5.673, 9.802], [0.071, 2.704, 6.614], [8.96, 0.892, 5.637], [1.974, 4.221, 9.809], [0.711, 9.491, 11.026], [8.85, 6.699, 12.213], [8.828, 7.206, 13.789], [9.948, 10.167, 6.105], [8.339, 5.241, 7.441], [8.464, 3.611, 5.423], [7.37, 1.648, 8.99], [4.664, 5.013, 14.145], [1.481, 8.395, 11.892], [5.685, 0.857, 11.891], [4.161, 2.634, 6.607], [5.199, 0.071, 7.756], [8.218, 5.172, 5.822], [0.951, 0.298, 6.102], [2.693, 2.35, 5.935], [10.4, 7.28, 5.823], [2.547, 5.174, 7.366], [3.906, 0.121, 8.734], [10.294, 8.734, 9.861], [8.208, 7.57, 8.722], [5.4, 6.366, 7.289], [3.919, 6.022, 5.239], [6.625, 0.3, 8.463], [1.715, 1.569, 8.264], [3.586, 1.917, 10.481], [4.995, 1.237, 6.63], [9.597, 8.398, 8.453], [3.162, 4.442, 8.694], [3.12, 7.67, 7.167], [1.366, 6.71, 5.421], [4.602, 4.838, 12.579], [5.171, 2.65, 20.162], [1.896, 9.706, 23.757], [1.897, 6.208, 23.761], [1.599, 3.068, 16.175], [1.439, 2.829, 18.214], [1.895, 2.706, 23.758], [7.012, 2.643, 17.422], [8.346, 9.578, 19.63], [9.346, 1.026, 19.471], [2.84, 7.139, 18.648], [2.046, 5.771, 15.603], [3.382, 2.694, 14.291], [9.854, 0.852, 15.091], [4.302, 4.459, 21.748], [5.666, 0.905, 18.071], [9.551, 4.464, 21.747], [3.047, 7.957, 23.333], [5.644, 9.693, 20.088], [8.209, 4.154, 16.802], [9.555, 7.956, 21.748], [2.787, 9.298, 16.858], [3.044, 0.957, 23.33], [6.822, 0.959, 21.944], [3.101, 7.102, 16.685], [0.461, 9.706, 22.228], [5.712, 6.208, 22.232], [4.341, 7.983, 19.619], [9.644, 7.894, 19.55], [9.548, 0.963, 21.745], [1.576, 4.459, 21.943], [9.588, 9.71, 23.696], [9.586, 2.711, 23.698], [5.3, 6.239, 20.11], [9.589, 6.208, 23.703], [0.325, 2.715, 20.034], [7.887, 8.537, 16.986], [1.634, 9.914, 18.54], [6.865, 9.729, 18.258], [6.826, 4.46, 21.942], [0.162, 6.22, 20.174], [0.334, 9.743, 20.118], [6.144, 4.298, 18.35], [4.298, 0.958, 21.748], [7.148, 6.208, 23.761], [4.338, 9.709, 23.705], [4.535, 10.444, 15.007], [4.398, 0.84, 19.615], [8.293, 0.959, 23.329], [0.317, 0.946, 18.026], [4.338, 6.206, 23.701], [8.298, 7.957, 23.332], [1.581, 7.958, 21.942], [3.044, 4.456, 23.332], [7.145, 2.71, 23.759], [6.828, 7.957, 21.944], [5.708, 2.709, 22.231], [7.147, 9.707, 23.758], [9.396, 4.589, 19.552], [4.543, 5.825, 16.634], [5.709, 9.707, 22.233], [7.396, 1.978, 15.384], [8.298, 2.816, 19.33], [0.459, 2.709, 22.228], [5.222, 2.972, 16.227], [8.296, 4.459, 23.331], [1.573, 0.958, 21.941], [3.623, 4.065, 15.819], [0.461, 6.209, 22.232], [3.126, 3.995, 18.205], [4.604, 4.437, 19.489], [4.303, 7.964, 21.751], [4.335, 2.708, 23.7], [8.43, 6.322, 18.959], [6.847, 6.257, 17.018], [9.653, 2.162, 11.626], [3.126, 9.638, 19.826], [8.159, 0.822, 17.763], [0.138, 4.418, 18.024], [1.88, 6.986, 13.391], [5.414, 8.2, 17.935], [9.748, 3.102, 14.138], [7.731, 9.922, 11.806], [2.979, 5.025, 12.198], [8.154, 1.317, 13.06], [8.156, 6.234, 14.879], [10.102, 4.871, 15.777], [0.251, 8.424, 17.901], [5.354, 1.753, 14.294], [1.257, 2.857, 12.033], [9.713, 9.293, 15.927], [1.372, 1.903, 14.315], [2.744, 1.278, 18.589]]}, "structure_after_r2SCAN": {"cell_angstrom": [10.5, 10.5, 29.0], "elements": "O Si O Si O O O Si Si Si Si O O O O O O O Si O O O O O O O O Si Si O O O Si Si Si Si O O O O O Si O Si Si O O Si O O O Si Si Si O O Si O O O O O O O O O O Si Si O O Si O O O O Hf O Hf O Hf O O O O O O O Hf O O O O Hf O Hf Hf Hf Hf Hf O O O O O O O O Hf Hf O O O O O O O O Hf Hf O O Hf O Hf O O Hf O Hf O Hf O O Hf O Hf O Hf Hf O Hf O O O La Sm O O O Sm O O La O O O La O Sm O La Sm O", "tags": "11100011011101111000110011011101001011001111000111100000000100000100000112211211111112122112122122112222121111211122211212222222211211212212112211111111111111111111", "positions_angstrom": [[5.26, 3.346, 11.989], [3.527, 9.438, 14.968], [6.224, 2.508, 9.684], [8.991, 2.382, 6.342], [5.299, 9.043, 7.241], [9.316, 6.219, 5.256], [3.822, 7.839, 14.587], [8.991, 1.696, 14.395], [4.609, 7.704, 7.824], [1.85, 4.234, 11.418], [5.232, 2.08, 10.925], [1.76, 0.088, 10.306], [9.418, 9.768, 7.603], [10.254, 10.314, 11.903], [6.95, 5.639, 9.674], [2.284, 9.905, 14.041], [4.34, 5.122, 9.51], [3.86, 3.095, 8.129], [1.38, 1.75, 6.701], [6.755, 5.609, 5.248], [0.676, 5.322, 11.85], [4.955, 7.567, 9.437], [10.026, 8.776, 5.255], [5.055, 3.831, 5.989], [10.546, 7.202, 14.284], [8.468, 1.09, 10.053], [8.08, 2.36, 7.696], [5.459, 6.119, 10.076], [9.59, 5.435, 11.36], [8.321, 8.566, 13.763], [10.437, 7.407, 7.453], [8.777, 4.104, 11.553], [5.292, 5.45, 5.922], [2.692, 6.386, 6.273], [2.75, 0.996, 9.437], [8.342, 5.941, 8.882], [5.351, 6.026, 11.7], [9.664, 5.673, 9.741], [0.071, 2.704, 6.614], [8.96, 0.892, 5.637], [1.987, 4.232, 9.793], [0.777, 9.466, 10.967], [8.987, 6.728, 12.128], [8.979, 7.079, 13.754], [9.948, 10.167, 6.105], [8.339, 5.241, 7.441], [8.464, 3.611, 5.423], [7.403, 1.616, 8.981], [4.888, 4.892, 14.157], [1.62, 8.279, 11.585], [5.793, 0.8, 11.725], [4.161, 2.634, 6.607], [5.199, 0.071, 7.756], [8.218, 5.172, 5.822], [0.951, 0.298, 6.102], [2.693, 2.35, 5.935], [10.4, 7.28, 5.823], [2.547, 5.174, 7.366], [3.906, 0.121, 8.734], [10.249, 8.786, 9.852], [8.208, 7.57, 8.722], [5.4, 6.366, 7.289], [3.919, 6.022, 5.239], [6.625, 0.3, 8.463], [1.715, 1.569, 8.264], [3.65, 1.935, 10.45], [4.995, 1.237, 6.63], [9.597, 8.398, 8.453], [3.162, 4.442, 8.694], [3.12, 7.67, 7.167], [1.366, 6.71, 5.421], [4.717, 4.775, 12.592], [5.285, 2.304, 19.894], [2.014, 9.341, 23.479], [2.015, 5.844, 23.483], [1.75, 2.782, 15.938], [1.579, 2.366, 17.961], [2.012, 2.341, 23.479], [7.238, 2.309, 17.352], [8.441, 9.199, 19.402], [9.555, 0.567, 19.236], [2.787, 7.243, 18.322], [2.335, 5.63, 15.476], [3.634, 2.53, 14.157], [10.108, 0.64, 14.837], [4.419, 4.094, 21.469], [5.882, 0.624, 17.863], [9.668, 4.099, 21.468], [3.165, 7.592, 23.054], [5.755, 9.31, 19.788], [8.594, 3.916, 16.938], [9.672, 7.591, 21.47], [2.877, 9.134, 16.475], [3.161, 0.592, 23.052], [6.94, 0.594, 21.666], [3.512, 6.958, 16.484], [0.579, 9.342, 21.95], [5.83, 5.843, 21.954], [4.419, 7.697, 19.389], [9.748, 7.508, 19.321], [9.665, 0.598, 21.467], [1.694, 4.094, 21.665], [9.705, 9.346, 23.418], [9.703, 2.346, 23.419], [5.347, 5.936, 19.814], [9.707, 5.843, 23.425], [0.482, 2.249, 19.741], [7.913, 8.132, 16.794], [1.841, 9.406, 18.302], [6.966, 9.374, 18.023], [6.944, 4.095, 21.663], [0.26, 5.84, 19.887], [0.46, 9.382, 19.849], [6.47, 3.962, 18.293], [4.415, 0.593, 21.469], [7.266, 5.843, 23.482], [4.456, 9.344, 23.427], [4.86, 10.305, 14.874], [4.522, 0.52, 19.354], [8.41, 0.594, 23.051], [0.479, 0.464, 17.712], [4.456, 5.841, 23.422], [8.415, 7.592, 23.053], [1.699, 7.593, 21.663], [3.161, 4.091, 23.053], [7.263, 2.345, 23.48], [6.946, 7.592, 21.665], [5.826, 2.344, 21.953], [7.265, 9.342, 23.48], [9.485, 4.224, 19.16], [4.672, 5.406, 16.854], [5.827, 9.342, 21.954], [7.733, 1.897, 15.357], [8.472, 2.329, 19.119], [0.576, 2.344, 21.95], [5.465, 2.804, 16.132], [8.413, 4.094, 23.053], [1.69, 0.593, 21.662], [3.765, 3.796, 15.776], [0.578, 5.844, 21.953], [3.284, 3.505, 18.003], [4.781, 4.101, 19.199], [4.421, 7.599, 21.472], [4.453, 2.343, 23.422], [8.507, 6.009, 18.745], [7.035, 5.866, 16.804], [9.731, 2.177, 11.543], [3.258, 9.355, 19.7], [8.358, 0.34, 17.47], [0.46, 4.098, 17.855], [2.066, 7.081, 13.312], [5.333, 7.919, 17.571], [9.946, 2.948, 13.96], [7.888, 9.772, 11.806], [3.086, 4.946, 12.216], [8.202, 1.231, 13.014], [8.389, 5.937, 14.717], [10.452, 4.678, 15.673], [0.299, 8.045, 17.662], [5.698, 1.671, 14.122], [1.42, 2.786, 11.928], [9.736, 9.197, 15.948], [1.657, 1.564, 13.997], [2.903, 0.84, 18.278]]}, "notes_on_the_results": {"known_limit": "Where our DFT code holds a lanthanide's 4f shell in the core, it uses pslibrary's PAW files with an added f projector. That projector was set by agreement with VASP, so a repeat in VASP isn't wholly independent. "}, "run_times": ["melt and quench of 2 cells with the learned potential PET-MAD, 64 runs (164 atoms): 2,513 to 6,662 s each on 4 vCPUs (AMD EPYC, Intel Xeon).", "r²SCAN relaxation in our DFT code, 128 runs (164 atoms): 166 to 1,082 s each on 16 vCPUs (AMD EPYC, Intel Xeon).", "HSE06 single point in our DFT code, 4 runs (164 atoms): 564 to 1,004 s each on 16 vCPUs (AMD EPYC, Intel Xeon)."]}